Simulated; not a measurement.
{"formula": "CaO", "space_group": "Fm-3m", "property": "point defect", "of": {"defect": "interstitial H"}, "method": {"name": "r²SCAN supercell at one k-point, searched from several starting structures in PBEsol, corrected for its size, and set against HSE06's band edges", "program": "VASP 6.6.1, with our DFT code for the band edges and the permittivity, and pydefect 0.10.1 for the correction", "known_error": "Hydrogen's levels were 0.07 eV from measured ones on average in eight semiconductors, though in wide gaps it came out deep where a shallow state is also seen; formation energies were 0.5 eV off for Schottky and Frenkel pairs, nearly all in halides, and a like calculation of neutral oxygen vacancies was 0.8 eV off."}, "notes": ["Charges from +1 to −1 were calculated, in a supercell of 54 atoms whose images lie 10.2 Å apart. There, at one mean-value k-point, away from Γ, VASP relaxed nine defect structures with PBEsol, and then, with r²SCAN, the best at each charge that the defect held. A relaxation stops, often at its first step in the second functional, once it is predicted to gain under 4 meV more in the first or 8 meV in the second, and that gain is counted. One that runs out of steps may have up to 50 meV left. The size correction (after Kumagai and Oba) uses a static permittivity of 14.0.", "The remaining notes are on the crystal's structure and ground state.", "The gap in r²SCAN is typically 20 to 30% too narrow, by our tests."], "caution": "Some of these results are doubtful; see the notes after them.", "structure": {"cell": {"a": 4.795}, "sites": [["Ca", "4a", 0, 0, 0], ["O", "4b", 0.5, 0.5, 0.5]], "relaxed_in": "r²SCAN", "starting_structure": "a measured one from the Crystallography Open Database"}, "values": {"host_band_gap_eV": 5.31, "stable_charges": [1, -1], "transition_levels": [{"charges": "+1/-1", "above_valence_band_eV": 3.64, "below_conduction_band_eV": 1.67}], "formation_energy_with_fermi_level_at_valence_band_top_eV": {"+1": -0.94, "0": 3.54, "-1": 6.34}, "formation_energy_with_fermi_level_in_mid_gap_eV": 1.72, "growth_for_these_energies": {"favours_the_defect": "most", "chemical_potentials_from_elements_at_0_K_eV": {"H": -0.71}, "in_equilibrium_with": ["H₂ gas at 1000 K and 1 bar"]}}, "ground_state": {"method": "r²SCAN", "program": "our DFT code", "energy_above_hull_meV_per_atom": 0, "magnetic_order": "none"}, "notes_on_the_results": {"notes": ["Aligned by the mean electrostatic potential, HSE06's valence-band top lies 0.72 eV below r²SCAN's, and its conduction-band bottom 0.40 eV above r²SCAN's, whose gap is 4.19 eV with the supercell's settings. Unless it is said below, a deep level stays put while those edges move, so its depth changes by that edge's shift.", "The level (+1/−1) takes more than one electron at once (negative U), and there the charge 0 lies 0.83 eV higher.", "At a charge of +1, it has 1 O at 0.95 Å. At a charge of −1, it has 4 Ca at 2.02 Å and 4 O at 2.29 Å.", "H₂ is taken as no richer than at 1000 K and 1 bar, and all else is at 0 K. Steam and hydrogen's other gaseous compounds are counted only as solids at 0 K, so in a crystal that hydrogen reduces easily the true formation energy is higher. With the Fermi level less than 0.94 eV above the valence-band top its energy is below zero, so it would form until it had pushed the Fermi level back.", "Only the nearest neighbours are listed, so longer bonds may be left out. HSE06 often makes so wide a gap too narrow, by a few tenths of an eV or, in the widest, by over 2 eV, so levels may lie further from one edge or both than is given, and one just inside the true gap may be missed. The edges' error also passes into the formation energies of charged states, and of those with a shallow or localised carrier."]}, "run_times": {"this_property": ["Our DFT code, r²SCAN single point (2 atoms, 7×7×7 k-mesh): 4 s on 4 vCPUs (Intel Xeon).", "Our DFT code, HSE06 single point (2 atoms, 6×6×6 k-mesh): 2 s on 16 vCPUs (Intel Xeon).", "Our DFT code, r²SCAN single point with band energies (2 atoms, 9×9×9 k-mesh, bands at 4 k-points): 4 s on 4 vCPUs (Intel Xeon).", "Our DFT code, r²SCAN DFPT Γ-point phonons, permittivity and Born charges with their ground state (2 atoms, 7×7×7 k-mesh, 7×7×7 k-mesh for the density and further k-points of its own for the field's response): 7 s on 4 vCPUs (Intel Xeon).", "pydefect, finite-size charge corrections, 9 runs: 2 to 3 s each on 4 vCPUs, summing to 20 s.", "Its runs, timed or not, include those on the perfect crystal, and any on an element, but not those behind its hull of competing phases."]}}